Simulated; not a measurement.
{"formula": "RhIr5B4", "space_group": "C2/m", "property": "surface energy and work function", "of": {"face": "(0 0 1)", "terminations": ["Ir, with B at 0.08 Å beneath it as cut", "Ir, with Ir at 0.89 Å and B at 0.97 Å beneath it as cut"]}, "method": {"name": "r²SCAN on a slab", "program": "dft", "known_error": "In our r²SCAN tests, work functions were 0.2 eV too low on average and up to 0.7 (37 faces of 16 crystals), and five elements' mean surface energies within 21% of measurement; compounds' are untested."}, "notes": ["The surface stress is rough: in our test on one face of a metal, it went from 0.8 to 1.9 N/m with the mesh and the thickness.", "The cut breaks 22.8 Ir–B (2.06 to 2.32 Å), 18.2 Ir–Ir (2.82 to 2.85 Å) and 4.6 Rh–Ir (2.85 Å) bonds per nm², for the two new faces together.", "The slab's two sides differ, so its energy and stress are their means, and any pair of numbers is in the order of the terminations.", "The slab is bare and stoichiometric. A learned potential (PET-OMat) chose its cut and starting positions, from which r²SCAN relaxed it, with its middle held. A reconstruction may have been missed, and no other thickness was tried.", "The values leave out spin–orbit coupling."], "structure": {"cell": {"a": 15.509, "b": 2.828, "c": 5.708, "beta": 111.32}, "sites": [["Rh", "2a", 0, 0, 0], ["Ir", "2c", 0, 0, 0.5], ["Ir", "4i", 0.3287, 0, 0.3323], ["Ir", "4i", 0.3292, 0, 0.8274], ["B", "4i", 0.1261, 0, 0.8758], ["B", "4i", 0.4324, 0, 0.683]], "relaxed_in": "r²SCAN", "starting_structure": "a calculated one from the Alexandria database", "slab": {"atoms": 30, "thickness_A": 16.0, "surface_cell": {"a": 2.83, "b": 7.88, "gamma": 79.7}}}, "values": {"mean_surface_energy_J_per_m2": 2.76, "work_function_eV": [5.15, 5.09], "mean_tensile_surface_stress_averaged_over_directions_N_per_m": 3.3, "outer_atoms_move_out_from_slab_middle_A": [{"Ir": -0.03}, {"Ir": -0.29}]}, "ground_state": {"method": "r²SCAN", "program": "dft", "energy_above_hull_meV_per_atom": 6, "magnetic_order": "none"}, "notes_on_the_results": {"notes": ["Another cut of this face gives 2.7 J/m²."]}, "run_times": {"this_property": ["The learned potential PET-OMat, first guess at the structure, which DFT may not use (10 atoms): 16 s on 4 vCPUs (AMD EPYC).", "The learned potential PET-OMat, screening and relaxations of candidate slabs, 3 runs (at most 112 atoms): from 50 s (1 face) to 7.9 min (14 faces) on 16 vCPUs, summing to 9.8 min.", "r²SCAN relaxation in a fixed cell, 5 runs (cell with vacuum): from 26 s (20 atoms, 91 k-points, 6 steps) to 2.7 min (60 atoms, 35 k-points, 7 steps) on 16 vCPUs, summing to 6.5 min.", "r²SCAN single point, 10 runs: from 17 s (10 atoms, 1,800 k-points) to 3.4 min (30 atoms, 140 k-points, cell with vacuum) on 16 vCPUs, summing to 12 min.", "Together these used 7.6 vCPU-hours.", "These runs were for 5 cuts of its faces together."]}}